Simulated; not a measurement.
{"formula": "CrMo2Te4Se2", "space_group": "R3m", "property": "altermagnetism and spin splitting", "method": {"name": "r²SCAN+rVV10", "program": "dft", "known_error": "Its classing of a given order agreed with a second analysis for all 137 antiferromagnets in our tests, so it is as sure as the calculated order and structure."}, "notes": ["These values belong to the calculated collinear order, which may well not be the real one, and another order would have others.", "The values leave out spin–orbit coupling.", "The remaining notes are on the crystal's structure and ground state.", "Without a U, r²SCAN+rVV10 can turn an insulating sulfide or selenide with moments into a metal, as r²SCAN did GaV₄S₈ in our tests, though most such metals had no gap in HSE06 either.", "r²SCAN+rVV10 can give a metal moments that are too large, or that the real one lacks, and can choose the wrong order."], "caution": "The crystal's structure or ground state is in some doubt; see the notes after the results.", "values": {"is_altermagnet": false, "largest_spin_moment_within_a_sphere_μB": 2.45}, "structure": {"cell": {"a": 3.506, "c": 60.007}, "sites": [["Cr", "3a", 0, 0, 0], ["Mo", "3a", 0, 0, 0.2254], ["Mo", "3a", 0, 0, 0.7734], ["Te", "3a", 0, 0, 0.0767], ["Te", "3a", 0, 0, 0.1369], ["Te", "3a", 0, 0, 0.8619], ["Te", "3a", 0, 0, 0.9221], ["Se", "3a", 0, 0, 0.3085], ["Se", "3a", 0, 0, 0.3582]], "relaxed_in": "r²SCAN+rVV10", "starting_structure": "a calculated one from the Alexandria database"}, "ground_state": {"method": "r²SCAN+rVV10", "program": "dft", "energy_above_hull_meV_per_atom": 109, "magnetic_order": "antiferromagnetic", "kind_of_order_is_decided_in_this_method": false}, "notes_on_the_results": {"notes": ["In the calculated order, spins are opposed in 2/3 of the Cr–Cr pairs at 3.51 Å. The real crystal's pattern can be another.", "It isn't an altermagnet, since a translation takes one spin's atoms to the other's, which makes the two spins' bands the same at every k-point. None of the orders that were searched is one.", "The remaining notes are on the crystal's structure and ground state.", "The crystal's relaxation began in space group P3m1 with 9 atoms in the primitive cell, and didn't keep that symmetry.", "The magnetic order is undecided, since the lowest states are too close to rank with confidence."]}}